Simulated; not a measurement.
{"formula": "BiAlO3", "space_group": "P4mm", "property": "lattice thermal conductivity", "of": {"temperature_K": 300}, "method": {"name": "harmonic phonons by finite displacements in r²SCAN", "program": "Our DFT code for the forces and phonopy 4.13 for the interpolation, with our own scripts for the force constants and sums", "known_error": "In our tests of r²SCAN, 11 of 136 crystals with a measured structure had an imaginary mode, and in 7 crystals whose lowest mode was at 20i to 73i cm⁻¹, VASP's lay within 9 cm⁻¹ of it."}, "notes": ["The vibrations are calculated without spin–orbit coupling, which can shift them with such heavy atoms.", "The remaining notes are on the crystal's structure and ground state.", "With spin–orbit coupling a gap in r²SCAN is usually too narrow, so it needn't be nearer the real one than the gap without."], "caution": "Some of these results are doubtful; see the notes after them.", "values": {"conductivity_W_per_m_K": null}, "structure": {"cell": {"a": 3.624, "c": 4.497}, "sites": [["Bi", "1a", 0, 0, 0], ["Al", "1b", 0.5, 0.5, 0.4384], ["O", "1b", 0.5, 0.5, 0.8315], ["O", "2c", 0.5, 0, 0.3231]], "relaxed_in": "r²SCAN", "starting_structure": "a calculated one from the Open Quantum Materials Database"}, "ground_state": {"method": "r²SCAN", "program": "our DFT code", "energy_above_hull_meV_per_atom": 54, "magnetic_order": "none"}, "notes_on_the_results": {"notes": ["No conductivity was calculated, since the Boltzmann equation needs every phonon to be real.", "There are imaginary modes at 3 of the 10 wavevectors that were calculated. The lowest calculated mode is 41i cm⁻¹ at Z. It has 93% of its kinetic energy on Bi, and moves the atoms mostly perpendicular to c. Bi moves furthest. So the crystal would distort at 0 K, unless zero-point motion prevents it. Heat can make such a structure stable, which harmonic phonons can't show.", "The remaining notes are on the crystal's structure and ground state.", "Another structure of this formula, one built by analogy with a form of BiGaO₃, in space group Pcca, lies 8 meV per atom below the crystal.", "Without spin–orbit coupling, a wide gap in r²SCAN of an oxide of Bi is typically within about 10% of the measured edge of absorption."]}, "run_times": {"this_property": ["Our DFT code, r²SCAN single point, 29 runs: from 10 s (5 atoms, 512 k-points) to 33 s (10 atoms, 256 k-points) on 4 vCPUs (AMD EPYC), summing to 9.8 min.", "Our DFT code, r²SCAN single point, 28 runs (20 atoms, 128 k-points): 9 to 19 s each on 16 vCPUs, summing to 6.2 min.", "Our DFT code, r²SCAN DFPT permittivity and Born charges with their ground state (5 atoms, 256 k-points, further k-points of its own for the field's response): 11 s on 4 vCPUs (AMD EPYC).", "phonopy, phonon spectrum and thermal properties from given force constants (5 atoms): 1 s on 4 vCPUs (Intel Xeon).", "phonopy, phonon density of states from given force constants (5 atoms): 1 s on 4 vCPUs (Intel Xeon).", "Together these used 2.3 vCPU-hours."]}}